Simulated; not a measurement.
{"subject": "A step of wet etching: the In–Sb bond of InCl₂(H₂O)–SbH₂, attacked in water by H₃O⁺ (hydrolysis), with 3 further water molecules", "context": "The cluster is a free molecule that stands for one site of InSb, with no lattice to hold it. A metal starts with at most four neighbours here, fewer than it has in many solids, and so may react far more easily than its film. Its levels include its uptake of water, which is taken to be fast, so they aren't like for like with a nonmetal's. It can take up only the case's own few waters, which it shares with any second metal, so it may still have too few. The etchant is met in acid baths. Clusters and etchants are crossed systematically, so this needn't be a workable etch, and one step's rate isn't a film's etch rate.", "cluster_smiles": "[OH2]->[In:1]([Cl])([Cl])[SbH2:2]", "etchant_smiles": "[OH3+:3]", "numbered_atoms": "1 is the centre, 2 leaves it, and 3 or an atom like it attacks. Protons on N, O, S and halogens are free to move, so the names are of the starting forms.", "total_charge": 1, "method": {"search": "A learned potential (OrbMol-v2), with a correction for the solvent that we fitted to DFT, searched at random for the complexes, intermediates and saddles, with protons passing directly or by way of the other molecules. It kept only paths on which the named etchant breaks the named bond, though a water may bind the centre too, and which leave the cluster's other bonds whole. So an attack by another of the molecules, on another bond or on a capping group may be faster. Most of that search ran on a quicker network that we taught to copy the potential, which then refined the lowest. A second search tried more of the waters on each metal, and other ways of sharing them and their protons, at the minima and saddles of the likelier paths, and a third did so again at those that then seemed to decide the barrier. DFT converged those that seemed clearly lower, and ωB97M-V chose among them. B3LYP-D4 binds each of a metal's ligands about 10 kJ/mol more weakly than ωB97M-V. That, and its liking for H₃O⁺, were then allowed for in choosing those forms, the paths and the side wells. All structures are closed shells, so no path by way of radicals, or of the solid's own electrons and holes, was searched.", "structures_and_vibrations": "B3LYP-D4 in PySCF, in a C-PCM continuum of water with SMD's radii (but at least 2 Å for metals), then converged the lowest candidates, followed each saddle downhill to both its ends by relaxations in short steps, and gave the vibrations, by differences of its forces. Its basis is def2-SVP on H to F, and def2-TZVP on heavier atoms without the main groups' f functions, with diffuse functions on N, chalcogens and halogens. Every structure, vibration and energy here is from DFT or beyond. ", "energies": "Final energies are single points by PySCF, in the def2-TZVPD basis with density fitting, in SMD's continuum of water at 25 °C, with SMD18's radii for Br and I and at least 2 Å for each metal. Elements past Kr have def2's scalar-relativistic core potentials, and there is no other relativity, no spin–orbit coupling and no counterpoise correction. The second continuum is C-PCM, with 1.2 times the van der Waals radii (1.32 Å for H, and at least 2.4 Å for metals) and no surface tensions. The values in a vacuum are on the same structures. There most ions with two or more negative charges don't bind their last electrons, which only the basis holds in. CCSD(T) is a composite estimate of its basis limit in a vacuum, with ωB97M-V's solvation energy added: Hartree–Fock in quadruple zeta, MP2's correlation extrapolated from triple and quadruple zeta (both by PySCF), and Psi4's DLPNO-CCSD(T) less its local MP2 in triple zeta, with its normal cut-offs, but for a tight one on pairs and looser ones on triples. The bases are jun-cc-pV(n+d)Z for H, B to F and Al to Cl, cc-pwCVnZ for the d block, and aug-cc-pwCVnZ less its highest diffuse shell for the heavier p block, with core potentials from Cu on. The d block's outer cores and the heavier p block's d shells are correlated, and other cores are frozen. On 14 small reactions of ours, the local approximation was 0.014 eV (0.6% of their mean size) from canonical CCSD(T) on average, and at most 0.04 eV (3%), and bound every complex a little too weakly.", "charges_and_bond_orders": "Charges, Wiberg's bond orders (both in intrinsic atomic orbitals) and frontier levels are ωB97M-V's in SMD. Atoms are numbered by their lines in that point's own structure, and angles are in degrees.", "free_energies": "A free energy adds to each method's energy the zero-point and thermal terms of a rigid rotor and harmonic oscillator, with Grimme's free-rotor entropy for soft modes, at 1 mol/L. Each state is the lowest arrangement that was found for it, with no symmetry number or entropy of conformers, so values are for one bond. Changes of conformer and of hydrogen bonds, the moves of protons away from an intermediate's centre or within the reactants' and products' complexes, and a metal's uptake of water are all taken to be fast.", "barriers_and_rates": "The barrier is the largest rise in free energy along the path, from the separate reactants, their complex, or any intermediate that is reached before that rise's top. B3LYP-D4, with estimated thermal terms, judges which minima off the path are so reached. But where such a minimum seemed deep enough to raise the barrier, and its way in lay within about 30 kJ/mol of that top, ωB97M-V at 25 °C settles it for all methods. Every method's barrier is along the path that is lowest by ωB97M-V, which needn't be its own lowest. Rates are Eyring's, with no tunnelling or recrossing. The continuum is that of pure water at 25 °C at every temperature, which is a rough stand-in for a hot or concentrated bath, and its own entropy is counted in the energy. Bringing molecules together costs a gas's entropy here, so a barrier from the separate reactants probably grows too fast with temperature, by roughly 15 kJ/mol in 100 K, and these rates give no reliable activation energy."}, "known_errors": "These calculations missed their check against measurements, in every method. On 31 measured rates of molecules in water, ωB97M-V's barriers are 13 kJ/mol (17%) off on average, which is over a hundredfold in rate. It orders 49 of 53 clearly different pairs of molecules' rates rightly, but its differences are about as far off as the measured ones are large. Against 19 etch rates of Si, Ge and their compounds, each taken as one site's barrier, it's 27 kJ/mol (30%) off, and orders only 16 of 21 clear pairs rightly, so it doesn't predict selectivities. Its 22 activation energies are 30 kJ/mol (51%) too low on average. No molecule tested an oxidation, fluoride's attack on Si, or any bond of Si or Ge but Si–O, and nothing tested HfO₂, ZrO₂, a low-k film or any III–V compound but AlN. For metals, ωB97M-V's barriers are 15 kJ/mol (29%) too low on average for eight exchanges on dissolved Al and Ga. Against nine etch rates of metals' oxides they are 44 (54%) too low, and order only 8 of 14 clear pairs rightly. Water's own path also runs in such a bath, so a barrier above water's doesn't mean that this etchant slows the step. In our own tests, three new searches in place of the one, with an earlier and less thorough way of following them up, moved 102 barriers by 4 kJ/mol (6%) on average, 13 of them by over 10, and by at most 26. Converging and vibrating the structures again in a triple-zeta basis on every atom moved 21 smaller cases' barriers by 1.2 kJ/mol (1.4%) on average, and by at most 4. The forces leave out the grid's response. Adding it, on a finer grid, moved 34 structures' free energies by 0.3 kJ/mol on average (0.4% of a typical barrier), and by at most 3.", "separate_reactants": {"about": "The zero of every level is the cluster alone at 1 mol/L, and the etchant together with its waters at 1 mol/L, each in the continuum. Its metal has taken up no more water there, so the other levels include any that it then binds.", "cluster": {"centre": "In2", "centre's_charge": 0.97, "centre's_neighbours": [{"atoms": "In2–Sb5", "group": "SbH₂, which leaves", "length_ang": 2.784, "bond_order": 1.0, "charge": 0.18}, {"atoms": "In2–O1", "group": "OH₂", "length_ang": 2.32, "bond_order": 0.25, "charge": -0.72, "hydrogen_bonds_accepted": 0, "angle_from_the_leaving_atom": 109}, {"atoms": "In2–Cl3", "group": "Cl", "length_ang": 2.46, "bond_order": 0.66, "charge": -0.56, "hydrogen_bonds_accepted": 0, "angle_from_the_leaving_atom": 124}, {"atoms": "In2–Cl4", "group": "Cl", "length_ang": 2.456, "bond_order": 0.66, "charge": -0.56, "hydrogen_bonds_accepted": 0, "angle_from_the_leaving_atom": 125}], "highest_filled_eV": -8.753, "lowest_empty_eV": 0.06, "imaginary_modes_counted_as_real_per_cm": ["52i"]}, "etchant_with_its_waters": {"molecules": "H₃O⁺ + 3 H₂O", "highest_filled_eV": -12.24, "imaginary_modes_counted_as_real_per_cm": ["30i"]}}, "mechanism": "hydrolysis, in which the metal's uptake of water isn't counted as a step of its own", "lowest_path_found": [{"point": "the reactants' complex", "molecules": "InSbH₄OCl₂ + H₃O⁺ + 3 H₂O", "free_energy_at_25_C_kJ_per_mol": {"ωB97M-V": 29.4, "PBE0-D3(BJ)": 22.3, "r²SCAN-D4": 24.5, "LC-ωPBE-D3(BJ)": 30.1, "ωB97M-V in C-PCM": 44.0}, "energy_without_thermal_terms_by_ωB97M-V_kJ_per_mol": -48.9, "centre": "In2", "centre's_charge": 0.94, "centre's_neighbours": [{"atoms": "In2–Sb5", "group": "SbH₂, which leaves", "length_ang": 2.786, "bond_order": 1.0, "charge": 0.2}, {"atoms": "In2–O1", "group": "OH₂", "length_ang": 2.267, "bond_order": 0.29, "charge": -0.74, "hydrogen_bonds_accepted": 0, "angle_from_the_leaving_atom": 112}, {"atoms": "In2–Cl3", "group": "Cl", "length_ang": 2.449, "bond_order": 0.69, "charge": -0.54, "hydrogen_bonds_accepted": 0, "angle_from_the_leaving_atom": 127}, {"atoms": "In2–Cl4", "group": "Cl", "length_ang": 2.513, "bond_order": 0.59, "charge": -0.54, "hydrogen_bonds_accepted": 1, "angle_from_the_leaving_atom": 119}]}, {"point": "saddle 1", "what": "Between the two ends of its descents, H18 moves from O7 to O8 and H20 moves from O8 to Sb5.", "unstable_mode_per_cm": "696i", "that_mode_mostly_changes": ["O8–H20", "Sb5–H20"], "free_energy_at_25_C_kJ_per_mol": {"ωB97M-V": 102.9, "PBE0-D3(BJ)": 100.3, "r²SCAN-D4": 96.9, "LC-ωPBE-D3(BJ)": 87.3, "ωB97M-V in C-PCM": 114.6}, "energy_without_thermal_terms_by_ωB97M-V_kJ_per_mol": 44.7, "centre": "In2", "centre's_charge": 1.06, "centre's_neighbours": [{"atoms": "In2–Sb5", "group": "SbH₃, which leaves", "length_ang": 2.768, "bond_order": 0.83, "charge": 0.45}, {"atoms": "In2–O1", "group": "OH₂", "length_ang": 2.334, "bond_order": 0.25, "charge": -0.74, "hydrogen_bonds_accepted": 0, "angle_from_the_leaving_atom": 92}, {"atoms": "In2–Cl3", "group": "Cl", "length_ang": 2.424, "bond_order": 0.71, "charge": -0.52, "hydrogen_bonds_accepted": 0, "angle_from_the_leaving_atom": 129}, {"atoms": "In2–Cl4", "group": "Cl", "length_ang": 2.453, "bond_order": 0.65, "charge": -0.52, "hydrogen_bonds_accepted": 1, "angle_from_the_leaving_atom": 122}, {"atoms": "In2–O6", "group": "OH₂", "length_ang": 2.412, "bond_order": 0.21, "charge": -0.73, "hydrogen_bonds_accepted": 0, "angle_from_the_leaving_atom": 91}], "other_changing_bonds": [{"atoms": "Sb5–H20", "length_ang": 1.815, "bond_order": 0.72}, {"atoms": "O8–H20", "length_ang": 1.456, "bond_order": 0.23}]}, {"point": "intermediate 1", "what": "an intermediate with the bond whole, and no new group other than water on the metal", "molecules": "InSbH₉O₃Cl₂⁺ + 2 H₂O", "free_energy_at_25_C_kJ_per_mol": {"ωB97M-V": 42.9, "PBE0-D3(BJ)": 61.6, "r²SCAN-D4": 51.0, "LC-ωPBE-D3(BJ)": 33.3, "ωB97M-V in C-PCM": 53.5}, "energy_without_thermal_terms_by_ωB97M-V_kJ_per_mol": -23.4, "centre": "In2", "centre's_charge": 1.17, "centre's_neighbours": [{"atoms": "In2–Sb5", "group": "SbH₃, which leaves", "length_ang": 2.929, "bond_order": 0.58, "charge": 0.58}, {"atoms": "In2–O1", "group": "OH₂", "length_ang": 2.32, "bond_order": 0.24, "charge": -0.74, "hydrogen_bonds_accepted": 0, "angle_from_the_leaving_atom": 87}, {"atoms": "In2–Cl3", "group": "Cl", "length_ang": 2.474, "bond_order": 0.64, "charge": -0.56, "hydrogen_bonds_accepted": 0, "angle_from_the_leaving_atom": 98}, {"atoms": "In2–Cl4", "group": "Cl", "length_ang": 2.466, "bond_order": 0.65, "charge": -0.56, "hydrogen_bonds_accepted": 0, "angle_from_the_leaving_atom": 100}, {"atoms": "In2–O7", "group": "OH₂", "length_ang": 2.279, "bond_order": 0.27, "charge": -0.73, "hydrogen_bonds_accepted": 0, "angle_from_the_leaving_atom": 166}, {"atoms": "In2–O8", "group": "OH₂", "length_ang": 2.28, "bond_order": 0.28, "charge": -0.74, "hydrogen_bonds_accepted": 0, "angle_from_the_leaving_atom": 86}]}, {"point": "saddle 2", "what": "Between the two ends of its descents, In2–Sb5 breaks.", "unstable_mode_per_cm": "32i", "that_mode_mostly_changes": ["In2–Sb5"], "free_energy_at_25_C_kJ_per_mol": {"ωB97M-V": 52.2, "PBE0-D3(BJ)": 73.0, "r²SCAN-D4": 60.4, "LC-ωPBE-D3(BJ)": 47.1, "ωB97M-V in C-PCM": 66.5}, "energy_without_thermal_terms_by_ωB97M-V_kJ_per_mol": -12.3, "centre": "In2", "centre's_charge": 1.32, "centre's_neighbours": [{"atoms": "In2–Sb5", "group": "SbH₃, which leaves", "length_ang": 3.794, "bond_order": 0.14, "charge": 0.38}, {"atoms": "In2–O1", "group": "OH₂", "length_ang": 2.244, "bond_order": 0.3, "charge": -0.72, "hydrogen_bonds_accepted": 0, "angle_from_the_leaving_atom": 73}, {"atoms": "In2–Cl3", "group": "Cl", "length_ang": 2.419, "bond_order": 0.71, "charge": -0.51, "hydrogen_bonds_accepted": 0, "angle_from_the_leaving_atom": 84}, {"atoms": "In2–Cl4", "group": "Cl", "length_ang": 2.403, "bond_order": 0.73, "charge": -0.51, "hydrogen_bonds_accepted": 0, "angle_from_the_leaving_atom": 167}, {"atoms": "In2–O7", "group": "OH₂", "length_ang": 2.245, "bond_order": 0.3, "charge": -0.72, "hydrogen_bonds_accepted": 0, "angle_from_the_leaving_atom": 83}, {"atoms": "In2–O8", "group": "OH₂", "length_ang": 2.193, "bond_order": 0.34, "charge": -0.73, "hydrogen_bonds_accepted": 0, "angle_from_the_leaving_atom": 70}]}, {"point": "the products' complex", "molecules": "InH₈O₄Cl₂⁺ + SbH₃ + H₂O", "free_energy_at_25_C_kJ_per_mol": {"ωB97M-V": 32.9, "PBE0-D3(BJ)": 58.8, "r²SCAN-D4": 39.9, "LC-ωPBE-D3(BJ)": 33.3, "ωB97M-V in C-PCM": 46.1}, "energy_without_thermal_terms_by_ωB97M-V_kJ_per_mol": -30.1, "centre": "In2", "centre's_charge": 1.36, "centre's_neighbours": [{"atoms": "In2–Sb5", "group": "SbH₃, which leaves", "length_ang": 5.11, "bond_order": 0, "charge": 0.42}, {"atoms": "In2–O1", "group": "OH₂", "length_ang": 2.278, "bond_order": 0.27, "charge": -0.7, "hydrogen_bonds_accepted": 0}, {"atoms": "In2–Cl3", "group": "Cl", "length_ang": 2.444, "bond_order": 0.68, "charge": -0.54, "hydrogen_bonds_accepted": 0}, {"atoms": "In2–Cl4", "group": "Cl", "length_ang": 2.437, "bond_order": 0.69, "charge": -0.54, "hydrogen_bonds_accepted": 0}, {"atoms": "In2–O7", "group": "OH₂", "length_ang": 2.284, "bond_order": 0.26, "charge": -0.71, "hydrogen_bonds_accepted": 0}, {"atoms": "In2–O8", "group": "OH₂", "length_ang": 2.256, "bond_order": 0.29, "charge": -0.73, "hydrogen_bonds_accepted": 0}, {"atoms": "In2–O9", "group": "OH₂", "length_ang": 2.247, "bond_order": 0.29, "charge": -0.72, "hydrogen_bonds_accepted": 0}], "imaginary_modes_counted_as_real_per_cm": ["36i"]}], "barrier": {"at_25_C_kJ_per_mol": {"ωB97M-V": 102.9, "PBE0-D3(BJ)": 100.3, "r²SCAN-D4": 96.9, "LC-ωPBE-D3(BJ)": 87.3, "ωB97M-V in C-PCM": 114.6}, "range_over_the_methods_kJ_per_mol": 27.3, "that_range_as_percent_of_ωB97M-V's_barrier": 27, "by_ωB97M-V_it_runs": "from the separate reactants to saddle 1", "its_parts_by_ωB97M-V_kJ_per_mol": {"energy_in_a_vacuum": 3.9, "the_continuum": 40.9, "zero_point_energy": -1.9, "thermal_enthalpy": -3.1, "minus_T_times_entropy": 63.2}, "the_same_rise_by_the_structures'_B3LYP-D4_kJ_per_mol": 105.2}, "rates": [{"celsius": 25, "barrier_by_ωB97M-V_kJ_per_mol": 102.9, "log10_of_the_rate_per_second_with_1_mol_per_L_of_etchant": {"ωB97M-V": -5.2, "PBE0-D3(BJ)": -4.8, "r²SCAN-D4": -4.2, "LC-ωPBE-D3(BJ)": -2.5, "ωB97M-V in C-PCM": -7.3}}, {"celsius": 80, "barrier_by_ωB97M-V_kJ_per_mol": 114.0, "log10_of_the_rate_per_second_with_1_mol_per_L_of_etchant": {"ωB97M-V": -4.0, "PBE0-D3(BJ)": -3.6, "r²SCAN-D4": -3.1, "LC-ωPBE-D3(BJ)": -1.7, "ωB97M-V in C-PCM": -5.7}}, {"celsius": 160, "barrier_by_ωB97M-V_kJ_per_mol": 129.8, "log10_of_the_rate_per_second_with_1_mol_per_L_of_etchant": {"ωB97M-V": -2.7, "PBE0-D3(BJ)": -2.4, "r²SCAN-D4": -2.0, "LC-ωPBE-D3(BJ)": -0.8, "ωB97M-V in C-PCM": -4.1}}], "net_reaction": {"about": "That bond's reaction with the neutral reagent, between separate molecules in the continuum with no explicit water, each at 1 mol/L but for water, which is pure. Against eight measured equilibria, ωB97M-V's net reactions are 28 kJ/mol (109%) too favourable for the four in which HF replaces a borate's OH, and 6 (47%) off on average for the rest.", "smiles": "O + [OH2]->[In]([Cl])([Cl])[SbH2] >> [OH][In](<-[OH2])([Cl])[Cl] + [SbH3]", "free_energy_at_25_C_kJ_per_mol": {"ωB97M-V": 65.5, "PBE0-D3(BJ)": 79.1, "r²SCAN-D4": 67.6, "LC-ωPBE-D3(BJ)": 59.5, "CCSD(T)": 64.9, "ωB97M-V in C-PCM": 66.0}, "energy_without_thermal_terms_by_ωB97M-V_kJ_per_mol": 87.7}, "starts_in_the_search": 10259, "series": ["InCl₂(H₂O) bound to an element of group V, in which what changes is the group that leaves", "InCl₂(H₂O)–SbH₂ with each etchant"], "structures_ang": {"the separate cluster": ["O 0.270 -1.469 0.713", "In 0.158 0.838 0.497", "Cl -1.489 1.176 2.294", "Cl 2.294 1.158 1.666", "Sb -0.308 1.463 -2.175", "H 0.198 -1.806 1.624", "H -0.432 -1.922 0.213", "H -1.553 0.276 -2.203", "H 0.862 0.286 -2.627"], "the reactants' complex": ["O -1.890 -0.269 -0.143", "In -1.197 0.265 1.948", "Cl -3.431 0.883 2.736", "Cl -0.267 2.547 1.455", "Sb 0.494 -1.670 3.026", "O 2.399 1.105 0.336", "O 1.161 0.193 -1.693", "O 0.050 -2.045 -0.916", "O -0.940 1.761 -1.728", "H -1.729 0.466 -0.783", "H -1.314 -1.006 -0.463", "H 1.565 -1.453 1.697", "H -0.369 -2.877 2.155", "H 1.702 0.541 -0.877", "H 2.594 0.372 0.944", "H 1.698 1.620 0.788", "H 0.371 0.818 -1.793", "H 0.784 -0.710 -1.434", "H 0.426 -2.397 -0.089", "H -0.020 -2.796 -1.527", "H -1.284 2.163 -2.543", "H -0.801 2.491 -1.098"], "saddle 1": ["O -1.653 1.312 -0.538", "In 0.614 1.774 -0.228", "Cl 0.092 4.140 -0.150", "Cl 1.127 1.124 -2.537", "Sb 0.787 -0.027 1.868", "O 2.962 2.295 -0.044", "O -1.985 -1.363 -0.628", "O -1.809 -1.989 1.970", "O 0.480 -1.943 -1.551", "H -2.053 1.716 -1.325", "H -1.830 0.333 -0.608", "H 1.127 0.868 3.256", "H 2.253 -0.834 1.661", "H 3.183 2.635 0.839", "H 0.566 -2.603 -2.257", "H 3.283 2.972 -0.664", "H -2.684 -1.702 -1.207", "H -1.977 -1.866 0.993", "H -1.123 -1.656 -1.029", "H -0.611 -1.168 2.060", "H 0.776 -1.104 -1.955", "H -1.524 -2.913 2.076"], "intermediate 1": ["O -0.176 0.723 -1.661", "In -0.585 -1.212 -0.449", "Cl -1.521 -2.178 -2.525", "Cl -1.198 -2.963 1.177", "Sb 2.221 -1.899 -0.930", "O 1.748 1.840 -0.106", "O -2.576 -0.167 -0.077", "O 0.177 0.067 1.277", "O -2.165 1.075 2.301", "H 0.569 1.226 -1.244", "H 0.101 0.540 -2.574", "H 2.712 -2.095 -2.534", "H 3.384 -0.790 -0.405", "H 1.821 2.794 0.055", "H 2.657 1.522 -0.231", "H -2.787 0.485 -0.765", "H -2.568 0.335 0.779", "H -2.553 0.688 3.103", "H 0.764 0.785 0.939", "H 2.851 -3.317 -0.262", "H -2.307 2.032 2.379", "H -0.568 0.507 1.752"], "saddle 2": ["O 0.047 2.035 -1.539", "In -1.119 1.545 0.315", "Cl 0.059 3.270 1.536", "Cl -3.288 2.383 -0.290", "Sb 2.188 -0.299 0.568", "O 0.413 -0.390 -2.636", "O -1.566 0.474 2.237", "O -1.317 -0.455 -0.564", "O -0.978 -2.068 1.585", "H 0.306 1.224 -2.054", "H 0.866 2.531 -1.372", "H 3.381 -1.000 1.585", "H 3.379 0.492 -0.383", "H 0.155 -0.584 -3.552", "H 1.254 -0.854 -2.488", "H -1.103 0.832 3.013", "H -1.346 -0.495 2.193", "H -1.151 -1.181 0.092", "H -1.574 -2.807 1.786", "H 2.184 -1.665 -0.473", "H -0.081 -2.389 1.773", "H -0.708 -0.597 -1.334"], "the products' complex": ["O -1.106 2.302 0.021", "In -1.604 0.100 -0.284", "Cl -2.873 0.464 -2.341", "Cl -3.379 0.143 1.385", "Sb 2.935 2.349 0.395", "O 0.666 -2.816 0.813", "O 0.264 0.112 -1.599", "O -1.591 -2.144 -0.512", "O -0.053 -0.257 1.301", "H -1.312 2.648 0.907", "H -0.158 2.495 -0.118", "H 1.810 2.021 1.655", "H 1.681 2.971 -0.609", "H 1.472 -2.997 0.303", "H 0.649 -3.479 1.522", "H 0.185 0.659 -2.399", "H 1.064 0.434 -1.139", "H 0.361 -1.156 1.221", "H -0.779 -2.550 -0.108", "H 2.718 0.767 -0.256", "H 0.677 0.389 1.273", "H -1.626 -2.457 -1.432"]}, "run_times": ["search by a learned potential (OrbMol-v2) plus a model of solvation, 5 runs (13 to 22 atoms): 116 to 989 s each on 16 vCPUs (AMD EPYC, Intel Xeon).", "convergence of saddles, with the descents to their ends, by B3LYP-D4 in C-PCM water, in PySCF, 5 runs (22 atoms): 383 to 1,479 s each on 8 vCPUs (AMD EPYC, Intel Xeon).", "relaxation of the lowest candidates by B3LYP-D4 in C-PCM water, in PySCF, 4 runs (22 atoms): 256 to 588 s each on 8 vCPUs (AMD EPYC, Intel Xeon).", "vibrations by B3LYP-D4 in C-PCM water, in PySCF, 7 runs (22 atoms): 558 to 1,009 s each on 16 vCPUs (AMD EPYC, Intel Xeon).", "def2-TZVPD single points in PySCF, in four functionals in SMD water, and in ωB97M-V also in C-PCM and a vacuum, 13 runs (3 to 22 atoms): 18 to 654 s each on 4 vCPUs (AMD EPYC, Intel Xeon).", "search by a learned potential (OrbMol-v2) plus a model of solvation, 4 runs (3 to 9 atoms): 10 to 184 s each on 4 vCPUs (AMD EPYC).", "relaxation of the lowest candidates by B3LYP-D4 in C-PCM water, in PySCF, 5 runs (3 to 13 atoms): 12 to 146 s each on 4 vCPUs (AMD EPYC, Intel Xeon).", "vibrations by B3LYP-D4 in C-PCM water, in PySCF, 5 runs (3 to 13 atoms): 7 to 235 s each on 4 vCPUs (AMD EPYC, Intel Xeon)."]}